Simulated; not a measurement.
{"material": "rutile TiO₂ with 1 C for Ti in 8 formula units, stress-free", "wanted": "its energy against competing phases", "series": ["rutile TiO₂ with 1 M for Ti in 8 formula units, stress-free: M changes", "rutile TiO₂ with n times 1 C for Ti, in the lowest arrangement found, stress-free: the share changes", "rutile TiO₂ with n times 1 C for Ti, with its cations in a quasi-random order, stress-free: the share changes"], "method": "Plane-wave PAW DFT in VASP 6.6.1 (a patched build, r10), at 0 K and without spin, in a neutral periodic cell, Ti₇CO₁₆. It has a cutoff of 600 eV, mostly the GW potentials, a correction for Pulay stress, and 16 k-points, moved a quarter of a step off Γ. The learned potential PET-MAD searched for distortions from 34 shaken starts, and PBEsol relaxed its lowest minimum. Each functional relaxed the atoms and the lattice itself, and went on downhill wherever a vibration at Γ was unstable, alone or with a strain, whose stiffness was taken from the learned potential. So only distortions with this cell's period were tried. Each other phase has its own search and relaxations, in a cell and on a k-mesh of its own. The α-PbO₂-type cell had no test of its vibrations in DFT. HSE06's energies are for the r²SCAN+rVV10 structures, as PBEsol's on a fine k-mesh plus the hybrid's change from it on a coarse one.", "definitions": "A formula unit is that of the undoped host, TiO₂, with its share of any added or missing atoms. Energies have no zero-point or thermal part, and no surfaces. A cell's framework is the bonds of the cations on Ti's sites, up to 1.3 times each one's mean length. The cell counts as its phase while it keeps most of the ideal framework's bonds, gains few others, and keeps roughly its shape, so it may be tilted, distorted, or rebuilt around a dopant. Coordinations are Hoppe's effective ones.", "known_errors": ["Against measurements, where the first method is judged by marks that were set beforehand.", "The enthalpy from undoped rutile to anatase, brookite and α-PbO₂-type TiO₂, in r²SCAN+rVV10, PBEsol, the LDA and HSE06: 3 changes are off by 169%, 287%, 240% and 305% of their mean size (mark 50%); the sign is right in 0, 0, 0 and 0 of 3 (mark 100%). That misses.", "Every method here puts undoped anatase, brookite and α-PbO₂-type TiO₂ below rutile, though all three are measured to lie above it.", "In four cases, finer k-meshes moved these energies by up to 1.5 meV per formula unit (6% of that difference), and HSE06's by up to 4 meV (1% of that one).", "A doped cell is one arrangement, and not an average over them. So the arrangement, and the cell's shape, can decide the sign of a change, and of a trend with the share.", "The learned potential slightly favours polar forms. Of the first 135 cells that were searched again from another seed, two ended lower, by 1 and 4 meV per formula unit. "], "the anatase phase's energy over the rutile one's, in meV per formula unit": {"r²SCAN+rVV10": 66.8, "PBEsol": 13.9, "LDA": 43.2, "HSE06": 0.7, "methods_agree_on_the_sign": "too close to tell"}, "the α-PbO₂-type phase's energy over the rutile one's, in meV per formula unit": {"r²SCAN+rVV10": 24.3, "PBEsol": 25.8, "LDA": 18.3, "HSE06": 43.9, "methods_agree_on_the_sign": "yes"}, "changes": {"from": "rutile TiO₂, stress-free", "the anatase phase's energy over the rutile one's, in meV per formula unit": {"r²SCAN+rVV10": 71.1, "PBEsol": 76.7, "LDA": 77.8, "HSE06": 92.0, "methods_agree_on_the_sign": "yes"}, "the α-PbO₂-type phase's energy over the rutile one's, in meV per formula unit": {"r²SCAN+rVV10": 50.9, "PBEsol": 48.2, "LDA": 46.8, "HSE06": 50.1, "methods_agree_on_the_sign": "yes"}}, "each_phase_in_r²SCAN+rVV10": {"rutile": {"space_group": "Cm", "a_b_c_A": [4.666, 4.606, 2.927], "volume_per_formula_unit_A3": 31.45, "mean_bond_A_and_coordination": {"Ti": [1.919, 5.2], "C": [1.293, 3.0]}, "framework's_bonds": {"ideal": 48, "lost": 3, "new": 0}, "largest_shift_from_an_ideal_site_A": 1.14, "HSE06_gap_eV": 3.75}, "anatase": {"space_group": "P1", "a_b_c_A": [3.819, 3.761, 9.485], "volume_per_formula_unit_A3": 34.05, "mean_bond_A_and_coordination": {"Ti": [1.916, 5.2], "C": [1.284, 3.0]}, "framework's_bonds": {"ideal": 48, "lost": 3, "new": 0}, "largest_shift_from_an_ideal_site_A": 1.15, "HSE06_gap_eV": 3.63}, "α-PbO₂-type": {"space_group": "P1", "a_b_c_A": [4.599, 5.498, 4.886], "volume_per_formula_unit_A3": 30.88, "mean_bond_A_and_coordination": {"Ti": [1.917, 5.0], "C": [1.291, 3.0]}, "framework's_bonds": {"ideal": 48, "lost": 3, "new": 0}, "largest_shift_from_an_ideal_site_A": 1.17, "HSE06_gap_eV": 4.18}}, "run_times": ["a search with the learned potential PET-MAD, 3 runs (24 atoms): 77 to 176 s each on 16 vCPUs (AMD EPYC, Intel Xeon).", "PBEsol relaxation in VASP, 6 runs (24 atoms): 54 to 309 s each on 16 vCPUs (AMD EPYC, Intel Xeon).", "PBEsol forces on displaced atoms in VASP, 13 runs (24 atoms): 576 to 1,456 s each on 16 vCPUs (AMD EPYC, Intel Xeon).", "r²SCAN+rVV10 relaxation in VASP, 4 runs (24 atoms): 396 to 1,224 s each on 16 vCPUs (AMD EPYC).", "PBEsol permittivity and Born charges by perturbation theory in VASP, 3 runs (24 atoms): 585 to 980 s each on 16 vCPUs (AMD EPYC, Intel Xeon).", "r²SCAN+rVV10 forces on displaced atoms in VASP, 11 runs (24 atoms): 588 to 1,568 s each on 16 vCPUs (AMD EPYC, Intel Xeon).", "r²SCAN+rVV10 relaxation under constant forces in VASP (24 atoms): 1,269 s on 16 vCPUs (AMD EPYC).", "r²SCAN+rVV10 levels on a fine mesh in VASP (24 atoms): 492 s on 16 vCPUs (Intel Xeon).", "PBEsol relaxation under constant forces in VASP (24 atoms): 356 s on 16 vCPUs (AMD EPYC).", "PBEsol levels on a fine mesh in VASP, 4 runs (24 atoms): 176 to 331 s each on 16 vCPUs (AMD EPYC, Intel Xeon).", "LDA relaxation in VASP, 3 runs (24 atoms): 114 to 519 s each on 16 vCPUs (AMD EPYC, Intel Xeon).", "LDA forces on displaced atoms in VASP, 5 runs (24 atoms): 362 to 1,087 s each on 16 vCPUs (AMD EPYC).", "LDA permittivity and Born charges by perturbation theory in VASP (24 atoms): 1,198 s on 16 vCPUs (AMD EPYC).", "LDA relaxation under constant forces in VASP (24 atoms): 305 s on 16 vCPUs (AMD EPYC).", "LDA levels on a fine mesh in VASP (24 atoms): 294 s on 16 vCPUs (AMD EPYC).", "HSE06 single point in VASP, 3 runs (24 atoms): 570 to 669 s each on 32 vCPUs (AMD EPYC).", "dielectric-dependent hybrid single point in VASP (24 atoms): 408 s on 32 vCPUs (Intel Xeon)."]}